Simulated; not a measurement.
{"formula": "Ba2AuP", "space_group": "R3m", "property": "large polarons", "method": {"name": "r²SCAN+rVV10, by Fröhlich's model and Feynman's solution of it, from the band masses, the Born charges and the vibrations at Γ, with the response to a field in r²SCAN", "program": "dft", "known_error": "In our tests on six simple semiconductors and halides, the electrons' coupling lay within 20% of the value that follows from measurements in five (listed by Devreese, arXiv:cond-mat/0004497) and was half of it in CuCl (whose measured phonon we took from memory), and holes, edges of d or f bands and compounds of Pb, Bi or Po weren't tested."}, "notes": ["Spin–orbit coupling is left out. Where an edge is made of the levels of Au, other than s levels, it can change that carrier's mass severalfold, and the other values change with the mass.", "Masses are in electron masses, at the polar phonons' energy from each band edge, and α is the Fröhlich coupling. The model leaves out short-range forces, which can trap a carrier whatever its α.", "Here k is in the reciprocal vectors of the cell that is given."], "caution": "Some of these results are doubtful; see the notes after them.", "structure": {"cell": {"a": 4.596, "c": 23.549}, "sites": [["Ba", "3a", 0, 0, 0], ["Ba", "3a", 0, 0, 0.1875], ["Au", "3a", 0, 0, 0.4279], ["P", "3a", 0, 0, 0.5932]], "relaxed_in": "r²SCAN+rVV10", "starting_structure": "a calculated one from the Alexandria database"}, "values": {"electron_frohlich_coupling": 0.646, "electron_polaron_binding_meV": 17, "electron_polaron_mass_m_e": 0.48, "hole_frohlich_coupling": null, "hole_polaron_binding_meV": null, "hole_polaron_mass_m_e": null, "mean_longitudinal_polar_phonon_meV": 25}, "ground_state": {"method": "r²SCAN+rVV10", "program": "dft", "energy_above_hull_meV_per_atom": 102, "magnetic_order": "none"}, "notes_on_the_results": {"notes": ["ε∞ is 9.25 and ε₀ is 15.0, and 1/ε∞ − 1/ε₀, as a mean over directions, is 0.0419. The longitudinal polar modes that screen most lie between 24 and 30 meV.", "Electrons, at the zone-boundary point k = (0, 0.5, 1): the conductivity mass is 0.43, and α uses ⟨√m⟩² = 0.43. Summed over the polar modes, α is 0.65, and with a mean phonon of 25 meV the length √(ħ/2mω) is 18.6 Å. The polaron is bound by 16.6 meV, and its mass is 0.48.", "Holes, at the zone-boundary point k = (0.5, 0, 0.5): the conductivity mass is 3.5, and α uses ⟨√m⟩² = 4.9. Summed over the polar modes, α is 2.22, and with a mean phonon of 25 meV the length √(ħ/2mω) is 5.6 Å. The polaron is bound by 58.2 meV, and its mass is 6.3. With the band's anisotropy, the coupling is taken to add to the polaron's mass as α = 2.88 would in a round band. By direction and band, the masses run from about 2.2 to 20 or more, so one mass stands for them only roughly. So heavy a carrier, with so short a length, may really be a small polaron, which this model doesn't describe. None of these numbers for the holes counts as a value, since in r²SCAN+rVV10 another valley at a point near k = (0.17, 0.17, 1.5), or a flat stretch of the band, lies within 0.05 eV of their edge, and the model leaves that out.", "With so narrow a calculated gap, ε∞ and a light band's mass can be far off, and the polarons' values with them.", "The remaining notes are on the crystal's structure and ground state.", "Another structure of this formula, one built by analogy with a form of Ba₂AuAs, in space group Fm-3m, lies 69 meV per atom below the crystal.", "At its size, the gap in r²SCAN+rVV10 is typically 20 to 40% too narrow, by our tests, and can be under half the real one."]}, "run_times": {"this_property": ["r²SCAN+rVV10 finite-difference Γ-point phonons with their ground state (4 atoms, 196 k-points): 23 s on 16 vCPUs (Intel Xeon).", "r²SCAN DFPT permittivity and Born charges with their ground state (4 atoms, 196 k-points, further k-points of its own for the field's response): 66 s on 4 vCPUs (Intel Xeon).", "r²SCAN+rVV10 single point with band energies, 4 runs (4 atoms, 196 k-points): from 10 s (bands at 16 k-points) to 17 s (bands at 98 k-points) on 4 vCPUs (Intel Xeon), summing to 54 s.", "Together these used 14 vCPU-minutes."]}}